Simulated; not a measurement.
{"formula": "C6H6IKO4S", "space_group": "P2_1/c", "property": "spin–orbit splittings at the band edges", "method": {"name": "r²SCAN with spin–orbit coupling", "program": "dft", "known_error": "In our tests on 11 semiconductors with no atom heavier than tellurium, r²SCAN's split-off energies were typically 5% under the measured ones (in Carrier and Wei, arXiv:cond-mat/0403409), while its gaps are usually too narrow, and its spin splittings have had only one test against measurement (Sakano et al., arXiv:1205.3005)."}, "notes": ["The bands, and so the gap, were made self-consistent with spin–orbit coupling, with no atom moved.", "The crystal has an inversion, which with time reversal keeps every level twofold, so no band's spins are split.", "Coordinates of k are in the reciprocal axes of the conventional cell.", "The remaining notes are on the crystal's structure and ground state.", "The gap in r²SCAN+rVV10 is typically 20 to 30% too narrow, by our tests.", "With spin–orbit coupling a gap in r²SCAN+rVV10 is usually too narrow, so it needn't be nearer the real one than the gap without."], "caution": "The crystal's structure or ground state is in some doubt; see the notes after the results.", "values": {"r²SCAN_gap_without_the_coupling_eV": 3.94, "r²SCAN_gap_with_the_coupling_eV": 3.84, "valence_top_at": "near k = (0.17, 0.5, 0)", "conduction_bottom_at": "Γ", "valence_spin_splitting_meV": 0, "valence_spin_splitting_coefficient_α_eV_Å": 0, "conduction_spin_splitting_meV": 0, "conduction_spin_splitting_coefficient_α_eV_Å": 0}, "structure": {"cell": {"a": 13.673, "b": 8.77, "c": 8.052, "beta": 92.24}, "sites": [["K", "4e", 0.0138, 0.1958, 0.459], ["H", "4e", 0.2006, 0.0328, 0.6206], ["H", "4e", 0.1367, 0.5147, 0.2638], ["H", "4e", 0.2209, 0.7123, 0.8995], ["H", "4e", 0.3922, 0.7527, 1.0044], ["H", "4e", 0.4919, 0.0657, 0.1443], ["H", "4e", 0.4723, 0.1131, 0.6258], ["C", "4e", 0.2597, 0.5495, 0.7155], ["C", "4e", 0.2808, 0.6521, 0.8445], ["C", "4e", 0.3364, 0.0284, 0.1431], ["C", "4e", 0.3769, 0.6747, 0.9021], ["C", "4e", 0.4326, 0.0047, 0.2001], ["C", "4e", 0.4526, 0.5965, 0.8298], ["O", "4e", 0.0776, 0.6097, 0.7684], ["O", "4e", 0.1204, 0.1475, 0.1853], ["O", "4e", 0.12, 0.5611, 0.4837], ["O", "4e", 0.1385, 0.513, 0.143], ["S", "4e", 0.1341, 0.5156, 0.658], ["I", "4e", 0.315, 0.1845, 0.9458]], "relaxed_in": "r²SCAN+rVV10", "starting_structure": "a measured one from the Crystallography Open Database"}, "ground_state": {"method": "r²SCAN+rVV10", "program": "dft", "energy_above_hull_meV_per_atom": 209, "magnetic_order": "none"}, "notes_on_the_results": {"notes": ["Without the coupling, neither edge is a threefold level that lies clear of the other bands, so no split-off energy is given.", "The remaining notes are on the crystal's structure and ground state.", "Its volume ends 6% smaller than in the measured structure from which it began. The calculation leaves out thermal and zero-point expansion.", "The ground state's band edges weren't searched for again with spin–orbit coupling, so its gap with that may be too wide."]}, "run_times": {"this_property": ["r²SCAN single point, 2 runs (76 atoms): 12 s (12 k-points) and 25 s (48 k-points) on 16 vCPUs (AMD EPYC).", "r²SCAN single point with band energies, 2 runs (76 atoms, 12 k-points): 30 s (bands at 28 k-points) and 44 s (bands at 44 k-points) on 16 vCPUs (AMD EPYC).", "r²SCAN+SOC single point with band energies (76 atoms, 12 k-points, with a search for the band edges over many further k-points): 41 s on 16 vCPUs (AMD EPYC).", "Together these used 41 vCPU-minutes."]}}